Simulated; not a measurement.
{"formula": "K2PrNdSe4", "space_group": "P2/m", "property": "Bader charges", "method": {"name": "r²SCAN+rVV10, with Bader's analysis of the density", "program": "our DFT code", "known_error": "In our tests on ten compounds of lanthanides with 4f in the core, our DFT code's charge on the lanthanide was 0.03 to 0.08 e higher than VASP's, and no other element's differed by more."}, "notes": ["A Bader charge is not an oxidation state: in a salt it's usually smaller, and in an alloy it also counts how the atoms share the space.", "Our own script averages the atoms' charges, and gives any maximum of the density on a bond between two like atoms of a non-metal or metalloid to those atoms.", "The remaining notes are on the crystal's structure and ground state.", "Pr and Nd are calculated as trivalent, with their 4f electrons held in the core, so those moments and levels are left out. Their PAW files are pslibrary's, regenerated with an added f projector that was set by agreement with VASP.", "The gap in r²SCAN+rVV10 is usually too narrow, but the 4f levels that are left out, above all Pr's and Tb's, can really lie inside a wide gap, and make the real one narrower still."], "structure": {"cell": {"a": 7.498, "b": 4.329, "c": 7.975, "beta": 108.29}, "sites": [["K", "1a", 0, 0, 0], ["K", "1e", 0.5, 0.5, 0], ["Pr", "1f", 0, 0.5, 0.5], ["Nd", "1g", 0.5, 0, 0.5], ["Se", "2m", 0.2405, 0, 0.7157], ["Se", "2n", 0.2633, 0.5, 0.2852]], "relaxed_in": "r²SCAN+rVV10", "starting_structure": "a calculated one from the Alexandria database"}, "values": {"mean_charges_e": {"K": 0.8, "Pr": 1.9, "Nd": 1.89, "Se": -1.35}, "mean_basin_volumes_Å3": {"K": 21.5, "Pr": 20.8, "Nd": 20.2, "Se": 40.5}}, "ground_state": {"method": "r²SCAN+rVV10", "program": "our DFT code", "energy_above_hull_meV_per_atom": 0, "magnetic_order_without_4f_moments": "none"}, "run_times": {"this_property": ["Our DFT code, r²SCAN+rVV10 single point with Bader charges (8 atoms, 168 k-points): 37 s on 4 vCPUs (Intel Xeon)."]}}